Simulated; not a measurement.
{"formula": "Bi2TiO5", "space_group": "Pnma", "property": "Seebeck coefficient against doping and temperature", "of": {"carriers": "electrons"}, "method": {"name": "Boltzmann equation at a constant relaxation time, on r²SCAN's bands with spin–orbit coupling", "program": "The DFT code and BoltzTraP2 26.3.1", "known_error": "In our only tests with gaps over 1 eV in r²SCAN, on three oxides and TiCoSb, whose gaps reach 2.2 eV, it fell short of all 14 measured coefficients, typically by a third. Our checks add no k-points between the lines that a note describes, so a value can occasionally be off by several times what they show, above all where many bands cross near an edge, as in a supercell."}, "notes": ["Each mass is that of one parabolic band with as many electrons and the same conductivity or Seebeck coefficient.", "The values without an axis are for grains of all orientations side by side.", "While one sign of carrier conducts, the coefficient depends on how the relaxation time changes with energy, and not on its length. The second set of values has scattering in proportion to the density of states, which in doped crystals missed measurements by more, nearly always falling short, and sometimes had the wrong sign.", "The highest power factor is sought among the dopings of 10¹⁷ to 10²¹ per cm³ that give the coefficient the carriers' own sign, and leave the Fermi level within 0.5 eV of the gap.", "Doping only moves the Fermi level in the static crystal's bands, which is crude at 10²¹ per cm³. Phonon drag and polarons are left out, and whether the crystal can be so doped or so heated isn't calculated.", "The remaining notes are on the crystal's structure and ground state.", "With spin–orbit coupling a gap in r²SCAN is usually too narrow, so it needn't be nearer the real one than the gap without."], "caution": "The crystal's structure or ground state is in some doubt; see the notes after the results.", "structure": {"cell": {"a": 11.313, "b": 3.913, "c": 11.049}, "sites": [["Bi", "4c", 0.0807, 0.25, 0.2168], ["Bi", "4c", 0.1386, 0.25, 0.552], ["Ti", "4c", 0.2101, 0.25, 0.8639], ["O", "4c", 0.0107, 0.25, 0.3976], ["O", "4c", 0.0609, 0.25, 0.8159], ["O", "4c", 0.2546, 0.25, 0.0293], ["O", "4c", 0.2525, 0.25, 0.3725], ["O", "4c", 0.3134, 0.25, 0.7308]], "relaxed_in": "r²SCAN", "starting_structure": "a calculated one from the Alexandria database"}, "values": {"net_doping_per_cm3": [1e+18, 1e+19, 1e+20, 1e+21], "seebeck_coefficient_microvolt_per_K": {"300 K": [-641, -443, -248, -84], "600 K": [-719, -520, -323, -134], "900 K": [-757, -558, -360, -165]}, "seebeck_coefficient_with_scattering_by_density_of_states_microvolt_per_K": {"300 K": [-596, -397, -203, -47], "600 K": [-684, -486, -290, -115], "900 K": [-733, -535, -338, -150]}, "seebeck_coefficient_by_axis_microvolt_per_K": {"a": {"300 K": [-624, -426, -230, -52], "600 K": [-691, -493, -295, -104], "900 K": [-731, -533, -335, -141]}, "b": {"300 K": [-661, -463, -269, -103], "600 K": [-738, -540, -342, -150], "900 K": [-772, -573, -375, -177]}, "c": {"300 K": [-608, -410, -211, -47], "600 K": [-676, -477, -279, -89], "900 K": [-715, -516, -318, -123]}}, "conductivity_over_relaxation_time_1e18_per_ohm_m_s": {"300 K": [0.013, 0.13, 1.2, 9.2], "600 K": [0.0092, 0.092, 0.9, 7.5], "900 K": [0.0073, 0.072, 0.71, 6.3]}, "conductivity_over_relaxation_time_by_axis_1e18_per_ohm_m_s": {"a": {"300 K": [0.014, 0.14, 1.3, 8.0], "600 K": [0.0084, 0.084, 0.81, 5.8], "900 K": [0.0058, 0.058, 0.57, 4.5]}, "b": {"300 K": [0.02, 0.2, 2.0, 18], "600 K": [0.017, 0.17, 1.7, 15], "900 K": [0.014, 0.14, 1.4, 13]}, "c": {"300 K": [0.0044, 0.044, 0.41, 1.9], "600 K": [0.0023, 0.023, 0.22, 1.4], "900 K": [0.0015, 0.015, 0.14, 1.1]}}, "fermi_level_above_the_conduction_band_bottom_eV": {"300 K": [-0.14, -0.08, -0.01, 0.08], "600 K": [-0.33, -0.21, -0.09, 0.06], "900 K": [-0.54, -0.36, -0.18, 0.02]}, "conductivity_mass_in_electron_masses": {"300 K": [2.2, 2.2, 2.3, 3.1], "600 K": [3.1, 3.1, 3.1, 3.8], "900 K": [3.9, 3.9, 3.9, 4.5]}, "seebeck_mass_in_electron_masses": {"300 K": [3.1, 3.1, 3.1, 3.0], "600 K": [2.9, 2.9, 2.8, 2.6], "900 K": [2.6, 2.6, 2.5, 2.3]}, "highest_power_factor_over_relaxation_time_1e10_W_per_m_K2_s": {"300 K": 9.0, "600 K": 15, "900 K": 17}, "doping_at_that_power_factor_per_cm3": {"300 K": 3e+20, "600 K": 6e+20, "900 K": 8e+20}, "seebeck_coefficient_at_that_power_factor_microvolt_per_K": {"300 K": -167, "600 K": -180, "900 K": -188}, "gap_of_these_bands_eV": 2.61}, "ground_state": {"method": "r²SCAN", "program": "dft", "energy_above_hull_meV_per_atom": 37, "magnetic_order": "none"}, "notes_on_the_results": {"notes": ["The bands have a gap of 2.61 eV, against a gap of 2.91 eV without spin–orbit coupling.", "Within 0.3 eV of their bottom, the conduction bands have minima at a point near k = (0, 0.17, 0.11) (2 valleys), at a point near k = (0.5, 0.11, 0.5) (2 valleys, 0.11 eV higher) and at a point near k = (0, 0.12, 0) (2 valleys, 0.12 eV higher). Here k is in the reciprocal axes of the conventional cell. Valleys with a barrier of under 15 meV between them count as one. Where two bands cross, the interpolation can make the crossing look like a valley.", "The sums count the calculated bands' states within 1.2 eV of the band edges, with BoltzTraP2's limit on the Fermi function's argument (fd._FD_XMAX) set to 60. For the second set, our script finds the mean squared velocity at each energy in bins of 0.005 meV, on up to eight randomly shifted k-meshes.", "BoltzTraP2 interpolated the bands from 245 k-points that symmetry leaves distinct, and misses further points near the edges by about 2 meV. The crystal's lattice planes lie up to 11.3 Å apart, so each k-point near a band edge was put on a line of 12 across the zone, at right angles to those planes. As a check, the sums were repeated with lines of half as many, and with a Fourier series that is smoother from one line to the next, each time with other random shifts. That changes the given tables of Seebeck coefficients and conductivities by 3% or less, with a coefficient's size taken as at least 86 μV/K and at most 500.", "The remaining notes are on the crystal's structure and ground state.", "Another structure of this formula, one from the Materials Project in space group Cmc2_1, lies 23 meV per atom below the crystal.", "The ground state's band edges weren't searched for again with spin–orbit coupling, so its gap with that may be too wide.", "Without spin–orbit coupling, a wide gap in r²SCAN of an oxide of Bi is typically within about 10% of the measured edge of absorption."]}, "run_times": {"this_property": ["r²SCAN+SOC single point with band energies, 2 runs (32 atoms, 20 k-points): 28 s (bands at 24 k-points) and 87 s (bands at 116 k-points) on 16 vCPUs (AMD EPYC).", "r²SCAN+SOC single point with band energies, 2 runs (32 atoms, 20 k-points): 3.3 min (bands at 76 k-points) and 12 min (bands at 75 k-points) on 16 vCPUs (Intel Xeon).", "BoltzTraP2, band interpolation and Boltzmann transport, 3 runs (32 atoms, 20 bands): from 14 s (126 irreducible k-points) to 15 s (245 irreducible k-points) on 4 vCPUs (AMD EPYC), summing to 43 s.", "BoltzTraP2, band interpolation and search for valleys (32 atoms, 20 bands, 100 irreducible k-points): 2 s on 4 vCPUs (AMD EPYC).", "Together these used 4.7 vCPU-hours."]}}